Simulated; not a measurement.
{"property": "XPS core-level shifts at a defect", "host": "monoclinic ZrO₂", "formula": "ZrO2", "space_group": "P2_1/c", "defect": "Hf on a site of Zr next to an interstitial O", "symbol": "Hf_Zr–O_i(+2)", "charge": 2, "series": ["Core-level shifts of Hf in monoclinic ZrO₂", "Core-level shifts of the host's atoms around a guest on a site of Zr next to an interstitial O in monoclinic ZrO₂"], "method": "Every value is calculated by DFT, and not measured, in the plane-wave PAW program VASP 6.6.1. The cell has 144 sites, on a lattice from r²SCAN in our DFT code, with one mean-value k-point, a cutoff of 410 eV and the PAW files Hf_sv_GW, O and Zr_sv. The start is the lowest state of this charge in an earlier search of many sites, shapes and spins, in r²SCAN and HSE06. Its relaxation is in the meta-GGA r²SCAN, as a closed shell. That state's bonds, charges and core levels are used to choose at most three atoms, within 5.5 Å of the defect. On that structure, r²SCAN, the screened hybrid HSE06 and the GGA PBEsol give each one's binding energy as the difference of two total energies (ΔSCF), without and with a whole core hole. Its electron leaves the cell, the valence electrons relax, and the atoms and the other core electrons are held. The hole has no spin, and there is no spin–orbit coupling. Such an energy holds a constant of the PAW file, so only its shift is given, from a reference in the same supercell. Our own code aligns each cell with the perfect one by its far atoms' core levels, and takes out the potential of a charged defect's images, as Kumagai and Oba's point charges (Phys. Rev. B 89, 195205) in the crystal's calculated static permittivity. Bader charges are from critic2, with the smooth valence density summed in the whole density's basins, so they can differ from all-electron ones. The warm-ups start from neutral atoms' density, which in a charged cell draws a harmless warning from VASP's mixer (BRMIX).", "definitions": "A positive shift is to a higher binding energy. It's that between two peaks of one sample, with one Fermi level, in the limit of few defects. A defect that moves the Fermi level also moves all the peaks together, which isn't counted. A charged defect's own potential is counted, with no screening by free carriers or by a nearby defect of the other sign. The initial-state part is from the Kohn–Sham core level in the ground state, and the screening part is the rest, which is negative where the electrons screen the hole better than at the reference. The final state is the one that an SCF with a closed shell reached, and there are no satellites, widths or intensities. Few atoms lie beside a dilute defect, so a shift doesn't show that its peak could be seen. A small v is a vacancy.", "lab_check": "This method missed its lab check, whose mark was a mean miss of 25%. On 36 shifts of a host's atom with one or two known bonds changed, r²SCAN's mean miss was 0.63 eV, or 56% of the measured shifts' mean size (59% in HSE06 and 52% in PBEsol). Of the 34 that were measured at 0.3 eV or more, it gave 33 the right sign and 1 almost no shift, but it gave the smaller shift of Si–H in silicon the wrong sign. All are lines of O, C, Si, Ge or As, so no metal's line was checked, and none was measured at a lone defect in a bulk crystal. They are of the same bond at a surface, at an interface or in a film, where its strain, screening and charge differ. Our shift was too large in 13 of the 14 where our defect was charged (mostly O–H), and too small in 15 of the 22 where it was neutral. On 6 shifts between two forms of a guest, mostly in heavily doped or implanted samples, r²SCAN's mean miss was 2.55 eV (89%), with every sign right. Most of that miss is from two shifts in SiO₂ between forms of opposite charge, which it made about 2.5 times too large.", "known_error": "In our tests in r²SCAN, a cell about twice as large moved 35 shifts at 16 charged defects by a mean 0.02 eV (1.5% of their mean size) and at most 0.08, and 12 shifts at 6 neutral ones by a mean 0.04 eV (6%) and at most 0.15, at a deep defect in silicon. A cutoff of 600 eV with harder PAW files for the light elements moved 20 shifts by a mean 0.01 eV (0.7%). Like atoms' core levels in the perfect cells differ by up to 0.04 eV, and mostly by under 0.01, so a shift of under 0.1 eV means little. Searching 61 defects again, with three times the random moves, found a lower state at 7 of their 183 stable charges (4%).", "notes": ["In our tests on a few gas molecules, this PAW file for Hf, with its frozen core, made Hf 4f shifts from the HfO₂ molecule's line about 0.3 eV (19%) larger than all-electron ΔSCF's in PySCF."], "lines": [{"line": "Hf 4f", "atom": "Hf1", "which": "the defect's own Hf", "neighbours_in_r²SCAN": "7 O at 2.03 to 2.27 Å", "Bader_charge_in_r²SCAN_e": 2.65, "against": "the line of Hf_Zr(0) in the same crystal", "shift_eV": {"r²SCAN": 0.54, "HSE06": 0.57, "PBEsol": 0.52}, "agreement_between_methods": "The three methods agree on the sign. They span 0.05 eV, or 9% of their mean size.", "parts_in_r²SCAN_eV": {"initial_state": 0.54, "screening": 0.0}, "alignment_and_images_included_in_r²SCAN_eV": 0.36, "reference_sites_in_r²SCAN": [{"neighbours": "7 O at 2.04 to 2.25 Å", "Bader_charge_e": 2.65}]}, {"line": "O 1s", "atom": "O2", "which": "part of the defect itself, on no site of O's own or sharing one", "neighbours_in_r²SCAN": "2 O at 1.47 to 1.50 Å and 2 Zr at 2.29 to 2.60 Å", "Bader_charge_in_r²SCAN_e": -0.16, "against": "the mean line of O's sites in the perfect crystal", "note": "With the hole the lowest empty level lies only 0.05 eV in r²SCAN and 0.04 eV in PBEsol above the highest filled one, at this k-point. So some charge may have fallen towards that hole, or another final state may lie close by, and this shift is less sure.", "shift_eV": {"r²SCAN": 5.61, "HSE06": 6.09, "PBEsol": 5.32}, "agreement_between_methods": "The three methods agree on the sign. They span 0.77 eV, or 14% of their mean size.", "parts_in_r²SCAN_eV": {"initial_state": 6.01, "screening": -0.4}, "alignment_and_images_included_in_r²SCAN_eV": 0.35, "reference_sites_in_r²SCAN": [{"share": 0.5, "neighbours": "4 Zr at 2.15 to 2.27 Å", "Bader_charge_e": -1.36, "shift_from_the_mean_eV": 0.22}, {"share": 0.5, "neighbours": "3 Zr at 2.05 to 2.16 Å", "Bader_charge_e": -1.3, "shift_from_the_mean_eV": -0.22}]}, {"line": "Zr 3d", "atom": "Zr11", "which": "the Zr whose bonds the defect changes most, or one of several such, which is on or near a site of its own, 2.3 Å from the nearest part of the defect", "neighbours_in_r²SCAN": "8 O at 2.05 to 2.29 Å", "Bader_charge_in_r²SCAN_e": 2.63, "against": "the line of Zr in the perfect crystal", "shift_eV": {"r²SCAN": 0.63, "HSE06": 0.71, "PBEsol": 0.57}, "agreement_between_methods": "The three methods agree on the sign. They span 0.14 eV, or 22% of their mean size.", "parts_in_r²SCAN_eV": {"initial_state": 0.64, "screening": -0.01}, "alignment_and_images_included_in_r²SCAN_eV": 0.34, "reference_sites_in_r²SCAN": [{"neighbours": "7 O at 2.05 to 2.27 Å", "Bader_charge_e": 2.66}]}], "structure_in_r²SCAN": {"shape": "One Hf lies on a 7-fold site of Zr, with 7 O at 2.03 to 2.27 Å. One O lies between the sites, with 2 O at 1.47 to 1.50 Å and 2 Zr at 2.29 to 2.60 Å. Those two atoms are 3.06 Å apart.", "largest_force_eV_per_Å": 0.03, "triplet_above_the_closed_shell_at_this_structure_and_k_point_eV": 2.93, "nearest_and_most_shifted_atoms": {"columns": "atom, x, y and z (Å from the defect's middle), Bader charge (e), and initial-state shift (eV; Hf 4f, O 1s and Zr 3d) from its own site in the perfect crystal, or for one of the defect's own atoms from its reference", "rows": ["Hf1 0.661 -1.349 0.301 +2.65 +0.54", "O2 -0.661 1.349 -0.300 -0.16 +6.01", "O3 -0.985 2.708 0.142 -0.68 +3.59", "O4 -0.590 0.449 0.894 -0.72 +3.52", "O5 -1.152 -2.257 0.144 -1.30 +0.37", "O6 1.668 -2.777 -0.850 -1.34 +0.52", "O7 1.259 -2.750 1.749 -1.35 +0.35", "O8 2.148 -0.103 -0.615 -1.35 +0.33", "O9 -0.134 -0.647 -1.569 -1.27 +0.30", "O10 1.589 -0.207 1.980 -1.35 +0.41", "Zr11 -2.625 1.324 0.874 +2.63 +0.64", "O12 -0.692 2.119 -2.578 -1.27 +0.39", "Zr13 1.004 0.954 -2.256 +2.68 +0.41", "O14 1.706 2.468 -0.854 -1.35 +0.26", "O15 -3.066 -0.137 -0.582 -1.35 +0.39", "O16 -3.412 2.437 -0.807 -1.36 +0.56", "Zr17 0.169 1.014 3.054 +2.66 +0.52", "O18 -3.467 -0.173 2.041 -1.34 +0.60", "O19 -4.002 2.522 1.809 -1.34 +0.52"]}, "references": {"Hf_Zr(0)": "One Hf lies on a 7-fold site of Zr, with 7 O at 2.04 to 2.25 Å."}, "primitive_cell_Å": ["5.1534 0.0000 -0.0098", "0.0000 5.2249 0.0000", "-0.8617 0.0000 5.2606"], "supercell_matrix": [[-1, -2, -1], [1, -2, 1], [-2, 1, 1]], "nearest_image_Å": 12.5}, "run_times": ["r²SCAN relaxation in VASP, with core levels and a triplet's single point, 2 runs (144 to 145 atoms): 529 to 1,010 s each on 16 vCPUs (AMD EPYC, Intel Xeon).", "r²SCAN relaxation of the perfect cell in VASP, with core levels and Bader charges (144 atoms): 405 s on 16 vCPUs (AMD EPYC).", "r²SCAN single point in VASP, and its Bader charges in critic2, 3 runs (144 to 145 atoms): 200 to 312 s each on 16 vCPUs (AMD EPYC, Intel Xeon).", "r²SCAN single points without a core hole and with each, in VASP, from a semilocal warm-up, 4 runs (144 to 145 atoms): 525 to 1,002 s each on 16 vCPUs (AMD EPYC, Intel Xeon).", "HSE06 single point without a core hole, in VASP, from a semilocal warm-up, 3 runs (144 to 145 atoms): 1,304 to 1,439 s each on 16 vCPUs (AMD EPYC, Intel Xeon).", "HSE06 single point with a core hole, in VASP, from a semilocal warm-up, 7 runs (144 to 145 atoms): 1,137 to 2,273 s each on 16 vCPUs (AMD EPYC, Intel Xeon).", "PBEsol single points without a core hole and with each, in VASP, from a semilocal warm-up, 4 runs (144 to 145 atoms): 236 to 674 s each on 16 vCPUs (AMD EPYC, Intel Xeon).", "PBEsol single point without a core hole, in VASP, from a semilocal warm-up (144 atoms): 140 s on 16 vCPUs (AMD EPYC)."]}